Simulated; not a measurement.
{"formula": "Ba3Sn2", "space_group": "P4_32_12", "property": "point defect", "of": {"defect": "N on Sn's site"}, "method": {"name": "DD-RSH-CAM supercell at one k-point, with the atoms held where r²SCAN left them after a search in PBEsol, and corrected for its size", "program": "VASP 6.6.1, with our DFT code for the band gap and the permittivities, and pydefect 0.10.1 for the correction", "known_error": "Seventeen donors' levels were 0.19 eV from measured ones on average, but the six deeper than 0.1 eV were 0.4 off and the worst 1.7."}, "notes": ["Charges from +1 to −1 were calculated, in a supercell of 80 atoms whose images lie 13.4 Å apart. There, at one mean-value k-point, away from Γ, VASP relaxed 13 defect structures with PBEsol, and then, with r²SCAN, the best at each charge that the defect held. A relaxation stops, often at its first step in the second functional, once it is predicted to gain under 4 meV more in the first or 8 meV in the second, and that gain is counted. One that runs out of steps may have up to 50 meV left. The size correction (after Kumagai and Oba) uses a static permittivity of 27 to 28 by axis.", "Only the nearest neighbours are listed, so longer bonds may be left out."], "structure": {"cell": {"a": 6.68, "c": 18.021}, "sites": [["Ba", "4a", 0.1765, 0.1765, 0], ["Ba", "8b", 0.0834, 0.3411, 0.386], ["Sn", "8b", 0.0851, 0.1723, 0.7974]], "relaxed_in": "r²SCAN", "starting_structure": "a calculated one from the Materials Project"}, "values": {"host_band_gap_eV": 0.67, "stable_charges": [1, -1], "transition_levels": [{"charges": "+1/-1", "above_valence_band_eV": 0.52, "below_conduction_band_eV": 0.14}]}, "ground_state": {"method": "r²SCAN", "program": "our DFT code", "energy_above_hull_meV_per_atom": 0, "magnetic_order": "none"}, "notes_on_the_results": {"notes": ["VASP then ran DD-RSH-CAM on three of the defect's structures and on the perfect cell, with the atoms held. Those are the states that were stable in r²SCAN or might become so, and the hybrid hasn't tested any other charge. The valence-band top is the perfect cell's highest level, moved by r²SCAN's step from its k-point to the true top, and the gap of 0.7 eV is DD-RSH-CAM's by our DFT code. These values leave out spin–orbit coupling, which narrows the ground state's gap by 0.03 eV. DD-RSH-CAM's share of exact exchange falls from 100% at short range to 5% at long range, which is the inverse of the crystal's electronic permittivity, and is half way between at 0.4 Å.", "As the Fermi level rises through the gap, the defect's charge goes from +1 to −1. (+1/−1) lies 0.52 eV above the valence-band top and 0.14 eV below the conduction-band bottom. It takes more than one electron at once (negative U), and there the charge 0 lies 0.13 eV higher by a hydrogen-like estimate.", "Counting from the valence-band top, the study from r²SCAN's energies, in HSE06's gap of 0.8 eV, has (+1/−1) at 0.49 eV. That puts (+1/−1) 0.26 eV below HSE06's conduction-band bottom.", "At a charge of +1, it has 1 Sn at 2.11 Å and 2 Ba at 2.54 Å, where Sn had 1 Sn at 2.97 Å and 2 Ba at 3.55 Å (of which 1 Ba is now 4.08 Å away), and lies 1.8 Å off the site, and one Sn atom has moved 2.4 Å towards the defect's site. At a charge of −1, it has 5 Ba at 2.57 to 3.05 Å, where Sn had 1 Sn at 2.97 Å and 2 Ba at 3.55 Å (of which 1 Sn is now 4.54 Å away), and lies 1.7 Å off the site, and one Ba atom has moved 1.2 Å towards the defect's site.", "The remaining notes are on the crystal's structure and ground state.", "At its size, the gap in r²SCAN is typically 20 to 40% too narrow, by our tests, and can be under half the real one."]}, "run_times": {"this_property": ["Our DFT code, r²SCAN DFPT permittivity and Born charges with their ground state (20 atoms, 50 k-points, further k-points of its own for the field's response): 5.7 min on 16 vCPUs (AMD EPYC).", "Our DFT code, RPA@r²SCAN dielectric matrix at one q-point with its ground state (20 atoms, 2 k-points, 3,355 empty bands, 100 eV screening cutoff): 5.1 min on 16 vCPUs (AMD EPYC).", "Our DFT code, DD-RSH-CAM single point (20 atoms, 16 k-points): 2.7 min on 32 vCPUs (AMD EPYC).", "Our DFT code, DD-RSH-CAM's screened stand-in single point with band energies (20 atoms, 16 k-points, bands at 4 k-points): 5.2 min on 32 vCPUs (AMD EPYC).", "Our DFT code, r²SCAN single point (20 atoms, 16 k-points): 16 s on 4 vCPUs (Intel Xeon 6975P-C).", "Our DFT code, r²SCAN single point (20 atoms, 50 k-points): 36 s on 4 vCPUs (Intel Xeon 6975P-C).", "Our DFT code, HSE06 single point with band energies (20 atoms, 16 k-points, bands at 4 k-points): 4.9 min on 32 vCPUs (AMD EPYC).", "Our DFT code, r²SCAN single point with band energies (20 atoms, 36 k-points, bands at 4 k-points): 48 s on 4 vCPUs (Intel Xeon 6975P-C).", "Our DFT code, r²SCAN DFPT Γ-point phonons, permittivity and Born charges with their ground state (20 atoms, 50 k-points, further k-points of its own for the field's response): 5.9 min on 16 vCPUs (AMD EPYC).", "pydefect, finite-size charge corrections, 13 runs: 2 to 3 s each on 4 vCPUs, summing to 30 s.", "Its runs, timed or not, include those on the perfect crystal, and the semilocal search for the defect's structures."]}}